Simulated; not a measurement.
{"formula": "HfZr2Se4", "space_group": "C2/m", "property": "orbital make-up of the electronic states", "method": {"name": "r²SCAN, with Löwdin's projections of the states", "program": "our DFT code", "known_error": "In our tests on 61 crystals, our DFT code and VASP agreed within 0.05 eV on a centre and 1 point on a share nine times in ten, but another choice of orbitals often changes a share by 10 to 60% of itself, and typically moves a centre by 0.1 eV, or by 0.3 for an early metal's d and 0.7 for a metal's p."}, "notes": ["Our DFT code projects the states on free atoms' orbitals, made orthogonal by Löwdin's method, and our own script averages over energy, so counts and shares are approximate.", "A shell's centre is the mean energy of the middle 80% of its filled states, over all its element's atoms, and its marks are the means around their 10% and 90% points. Its count includes its share of the bonds, so a formally empty shell has one too.", "Energies are from the Fermi level, and states are counted down to −17 eV. A shell may have gaps between its marks, so its centre is a mean and needn't be a level. Weight in a distant band can pull a mark far out, and the centre too.", "Densities of states are of both spins, and are converged to about 5%, except beside narrow peaks and in dips. Those at the Fermi level are averaged over about 0.1 eV, so beside a steep edge they take in its tail.", "The rest of the states lies in shells that aren't named, such as most elements' outer s, or in no orbital, as between the atoms. Most metals' empty p shells aren't projected on, so their neighbours' counts and shares take in part of that weight.", "These states are calculated without spin–orbit coupling, which would split Hf 5d and Se 4p."], "structure": {"cell": {"a": 14.317, "b": 3.678, "c": 6.729, "beta": 117.08}, "sites": [["Hf", "2a", 0, 0, 0], ["Zr", "4i", 0.2551, 0, 0.3051], ["Se", "4i", 0.1042, 0, 0.4405], ["Se", "4i", 0.3667, 0, 0.0309]], "relaxed_in": "r²SCAN", "starting_structure": "a calculated one from the Alexandria database"}, "values": {"filled_shells": {"Hf 5d": {"electrons_per_atom": 2.9, "centre_eV": null, "lower_mark_eV": null, "upper_mark_eV": -0.7}, "Zr 4d": {"electrons_per_atom": 3.1, "centre_eV": -2.76, "lower_mark_eV": null, "upper_mark_eV": -0.3}, "Se 4p": {"electrons_per_atom": 4.5, "centre_eV": -4.32, "lower_mark_eV": -6.0, "upper_mark_eV": -2.8}}, "states_at_the_fermi_level_per_eV_per_atom": 0.38, "mean_states_per_eV_per_atom_in_ranges_from_the_fermi_level": {"−1.5 to 0 eV": 0.38, "−0.3 to 0 eV": 0.44, "0 to 0.3 eV": 0.37, "0 to 1.5 eV": 0.63}, "shares_at_the_fermi_level_percent": {"Zr 4d": 51, "Hf 5d": 31, "Se 4p": 13, "the rest": 6}, "states_at_the_fermi_level_per_eV_per_atom_of_its_element": {"Hf 5d": 0.82, "Zr 4d": 0.67, "Se 4p": 0.085}}, "ground_state": {"method": "r²SCAN", "program": "our DFT code", "energy_above_hull_meV_per_atom": 74, "magnetic_order": "none"}, "notes_on_the_results": {"notes": ["Part of Hf 5d lies far down, among the s bands, which pull its lower mark down to −10.8 eV, and can pull its centre too, which comes out at −4.06 eV, so neither is given as a value.", "Part of Zr 4d lies far down, among the s bands, which pull its lower mark down to −8.3 eV, so that isn't given as a value.", "Within 1.5 eV of the Fermi level the density of states, per eV and atom and averaged over about 0.1 eV, is highest (1.00) at +0.60 eV. Within 1.5 eV of the Fermi level it is lowest (0.031) at the lower end of that range."]}, "run_times": {"this_property": ["Our DFT code, r²SCAN single point with density of states (7 atoms, 600 k-points, 3,971-point k-mesh for the density of states): 44 s on 16 vCPUs (AMD EPYC)."]}}